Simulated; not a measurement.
{"film": "amorphous Ga–Zn oxide (Ga:Zn = 1:5)", "defect": "one added H", "method": "Plane-wave PAW DFT in VASP 6.6.1, with the potentials In_d, Ga_d_GW, Zn, O and H, at 450 eV, in a periodic amorphous cell of about 72 metal atoms, made self-consistent at the one k-point (¼, ¼, ¼). Each run begins with a rough one in PBEsol, which in a charged cell gives a BRMIX warning, as it starts from neutral atoms. Every run is a single point at a structure that r²SCAN relaxed in our DFT code, in a cell that a learned potential had quenched. A defect's structure is a minimum from a search about one site. It needn't be the lowest there, nor its charge the stable one. The cell has one defect for about 100 O, and a uniform background cancels any charge. Its O are matched to the perfect film's by the least movement, which also names any vacant site, and a distance from the defect is from the nearest of that site and its H. The O K edge is the absorption of X-rays by one O's 1s electron, in the dipole approximation, as the mean of three polarisations. The cell is made self-consistent, without spin, with a whole 1s electron or half of one taken from that O and from the cell, in the meta-GGA r²SCAN or LAK. With that density held, the empty levels are found at four special k-points. A line's energy is its level, plus the cost in total energy of the whole hole in the same functional, plus one constant for each method, which puts crystalline ZnO's highest peak at 537.6 eV, the median of seven published spectra, which span 1.1 eV. Lines are Gaussians, 1 eV wide at half height, and there are no vibrations or excitations of a second electron. Everything is for 528 to 548 eV. The edge is where the cross-section first reaches 0.25 Mb, the mean energy is weighted by it, and a peak is a maximum that stands out by 3% of the highest. An initial-state shift is the depth of r²SCAN's 1s level with no hole, less the mean in the perfect cell. For that, the levels of the half of the atoms that lie furthest from the defect are aligned with the perfect cell's. The O is the hydroxyl's, or at a vacancy the one within 4 Å whose level the vacancy changes most, up or down. It's compared with the O at the same site of the perfect film. A film's spectrum would be the mean over all its O. The initial-state shifts aren't corrected for the charged defect's periodic images or background. In, Ga and Zn count as bonded to O within 2.65, 2.35 and 2.5 Å, and to H within 2.45, 2.2 and 2.25, and H to O within 1.3.", "film's_making": "The film is modelled by 7 cubic, periodic and stoichiometric cells of 150 atoms, with no surface and no hydrogen of their own. A learned potential cooled each from a melt, at 30 K/ps from 1,900 to 700 K, at no pressure. Most compositions were cooled more slowly, but those like this one then tend to crystallise. 1 more of this film's cells was dropped for beginning to crystallise. r²SCAN relaxed the cells to zero pressure, though a cube keeps a shear stress of about 1 GPa, and aged them: it put a vacancy (neutral, and +2) or a proton at each O, or a hydride beside each metal atom, relaxed, undid that and relaxed again, and kept any form that was over 0.04 eV lower with no O–O or metal–metal bond. A wider search can still find lower ones. A sputtered or ALD film isn't made so, and its structure may differ.", "known_errors": "At three sites in r²SCAN with a whole hole, a 3×3×3 mesh in place of the four k-points changed the cross-section by 1% on average, and moved the edge and peaks by at most 0.1 eV, though a faint peak can come or go. No larger cell was tried, and no second code has repeated a spectrum.", "lab_check": "Six measured peaks of crystalline β-Ga₂O₃, In₂O₃ and Mg(OH)₂ were compared with our nearest ones. On the scale that we had fixed beforehand, from the highest peaks of ZnO and MgO, r²SCAN's with a whole hole were 1.0 eV off on average, or 30% of the peaks' spacing, which misses our bar of 15%. That matched different peaks of MgO, so after seeing the spectra we set the scale here on ZnO alone. On it the miss is 0.5 eV (15%) with a whole hole in either functional, which is no fresh test. Half a hole does as well on the oxides, but gives no separate first peak in the hydroxide. The heights weren't checked, and we found no measured spectrum of a film like these or of a defect.", "series": "O K edges: added H atoms in amorphous Ga–Zn oxide (Ga:Zn = 1:5)", "cell": {"name": "cell 2, site 83", "atoms_with_no_defect": "Ga12 Zn60 O78", "side_Å": 12.43, "film's_density_g/cm³": 5.27}, "charge": "+1", "hydrogen_is": "a hydroxyl", "atoms_within_4_Å_of_the_defect_or_described_below,_by_their_numbers_in_this_cell,_xyz_in_Å": "H 150: 0.00 0.00 0.00; O 89: -0.90 0.39 -0.11; O 83: 1.58 -0.84 0.51; Ga 9: -1.39 0.61 1.70; Zn 45: -1.02 2.11 -1.06; O 141: 0.16 1.31 2.36; Ga 3: 2.48 -0.45 -1.06; O 117: -0.57 -2.65 -0.87; Zn 32: 0.90 -2.67 0.46; O 93: -1.85 -1.18 1.95; Zn 53: -2.16 -2.20 0.16; O 91: 2.75 1.37 -0.66; O 96: 1.67 -0.67 -2.70; O 130: 0.17 3.37 -0.01; O 140: 0.41 2.36 -2.47; Zn 28: 2.33 -0.89 2.42; Zn 41: 0.38 0.58 -3.45; O 106: -1.26 -0.30 -3.29; Zn 25: -0.96 -2.10 -2.74; Zn 71: 1.68 3.07 -1.13; Zn 42: 0.63 3.10 1.93; Zn 37: 3.29 1.39 1.16; O 99: -2.89 1.94 -1.52; O 105: -2.80 1.76 1.97", "O": "atom 89", "is": "a hydroxyl's O", "neighbours_(and_how_many_O_each_metal_has)": "Ga at 1.89 Å (4 O), Zn at 1.96 Å (4 O); H at 0.988 Å", "from_the_defect_Å": 0.99, "in_the_perfect_film": "Ga at 1.83 Å (4 O), Zn at 1.93 Å (4 O), Zn at 1.94 Å (4 O)", "moved_from_there_Å": 1.21, "initial-state_shift_in_r²SCAN_eV": 0.27, "of_which_the_change_from_the_perfect_film_eV": 0.72, "absorption_in_the_perfect_film": {"cross-section_in_Mb_at_every_0.5_eV_from_528_eV": {"r²SCAN, whole hole": "0.00 0.00 0.00 0.00 0.00 0.01 0.05 0.12 0.23 0.40 0.66 0.88 0.99 1.05 0.99 0.88 0.82 0.79 0.75 0.75 0.69 0.58 0.51 0.45 0.39 0.38 0.40 0.41 0.45 0.52 0.49 0.41 0.37 0.41 0.49 0.54 0.51 0.40 0.36 0.40 0.48", "r²SCAN, half a hole": "0.00 0.00 0.00 0.00 0.01 0.04 0.09 0.16 0.24 0.38 0.55 0.70 0.89 1.05 1.04 0.95 0.94 0.93 0.97 1.01 0.91 0.79 0.68 0.55 0.49 0.49 0.48 0.51 0.59 0.58 0.51 0.45 0.45 0.52 0.61 0.62 0.51 0.42 0.44 0.53 0.57", "LAK, whole hole": "0.00 0.00 0.00 0.00 0.00 0.02 0.06 0.13 0.25 0.44 0.72 0.92 1.01 1.01 0.92 0.82 0.78 0.75 0.73 0.72 0.64 0.55 0.49 0.42 0.37 0.36 0.38 0.39 0.45 0.51 0.47 0.40 0.38 0.42 0.48 0.52 0.49 0.39 0.35 0.40 0.47"}, "peaks_in_eV_(and_Mb)": {"r²SCAN, whole hole": "534.5 (1.05), 542.6 (0.52), 545.6 (0.55)", "r²SCAN, half a hole": "534.7 (1.07), 537.4 (1.02), 542.2 (0.60), 545.3 (0.63)", "LAK, whole hole": "534.2 (1.03), 542.5 (0.51), 545.6 (0.52)"}, "edge_eV": {"r²SCAN, whole hole": 532.07, "r²SCAN, half a hole": 532.03, "LAK, whole hole": 532.0}, "mean_energy_eV": {"r²SCAN, whole hole": 538.82, "r²SCAN, half a hole": 539.08, "LAK, whole hole": 538.75}}, "absorption_with_the_defect": {"cross-section_in_Mb_at_every_0.5_eV_from_528_eV": {"r²SCAN, whole hole": "0.00 0.00 0.00 0.00 0.00 0.00 0.00 0.00 0.01 0.05 0.10 0.17 0.28 0.47 0.66 0.78 0.86 0.93 1.04 1.14 1.34 1.68 1.54 1.17 0.88 0.70 0.60 0.52 0.46 0.42 0.43 0.41 0.37 0.33 0.31 0.31 0.30 0.34 0.38 0.38 0.35", "r²SCAN, half a hole": "0.00 0.00 0.00 0.00 0.00 0.00 0.00 0.01 0.04 0.07 0.11 0.16 0.25 0.37 0.46 0.53 0.61 0.69 0.72 0.72 0.82 1.18 1.58 1.72 1.57 1.38 1.12 0.89 0.72 0.68 0.65 0.55 0.48 0.44 0.42 0.40 0.42 0.46 0.46 0.42 0.39", "LAK, whole hole": "0.00 0.00 0.00 0.00 0.00 0.00 0.00 0.00 0.01 0.04 0.10 0.16 0.26 0.44 0.66 0.82 0.91 0.93 1.02 1.12 1.31 1.62 1.50 1.14 0.87 0.67 0.58 0.51 0.45 0.42 0.42 0.41 0.37 0.33 0.31 0.30 0.30 0.33 0.37 0.38 0.35"}, "peaks_in_eV_(and_Mb)": {"r²SCAN, whole hole": "538.6 (1.70)", "r²SCAN, half a hole": "539.4 (1.73), 546.7 (0.46)", "LAK, whole hole": "538.6 (1.65)"}, "edge_eV": {"r²SCAN, whole hole": 533.88, "r²SCAN, half a hole": 533.99, "LAK, whole hole": 533.95}, "mean_energy_eV": {"r²SCAN, whole hole": 539.51, "r²SCAN, half a hole": 540.29, "LAK, whole hole": 539.5}}, "change_from_the_perfect_film_eV": {"edge": {"r²SCAN, whole hole": 1.8, "r²SCAN, half a hole": 1.96, "LAK, whole hole": 1.96}, "mean energy": {"r²SCAN, whole hole": 0.69, "r²SCAN, half a hole": 1.22, "LAK, whole hole": 0.75}}, "run_times": ["r²SCAN ground state, with core levels and field gradients, in VASP, 2 runs (150 to 151 atoms): 385 to 541 s each on 16 vCPUs (AMD EPYC).", "r²SCAN single point with a core hole, and its absorption at that density, in VASP, 2 runs (150 to 151 atoms): 2,288 to 2,894 s each on 16 vCPUs (AMD EPYC).", "r²SCAN single point with half a core hole, and its absorption at that density, in VASP, 2 runs (150 to 151 atoms): 983 to 1,037 s each on 16 vCPUs (AMD EPYC, Intel Xeon).", "LAK single point with a core hole, and its absorption at that density, in VASP, 2 runs (150 to 151 atoms): 1,069 to 1,226 s each on 16 vCPUs (AMD EPYC, Intel Xeon).", "LAK ground state, with core levels and field gradients, in VASP, 2 runs (150 to 151 atoms): 456 to 608 s each on 16 vCPUs (AMD EPYC)."]}